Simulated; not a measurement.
{"formula": "C9H14O2", "space_group": "P2_1", "property": "refractive index and optical absorption", "method": {"name": "r²SCAN+rVV10 by independent particles, moved to HSE06's gap, without excitons, local fields, phonons or spin–orbit coupling", "program": "dft", "known_error": "In our tests on three crystals of molecules or rare-gas atoms the refractive index was 6 to 9% too high, partly because their relaxed cells are denser than the measured ones."}, "notes": ["The onsets rest on HSE06's gap, which is too narrow in such crystals, and leave out excitons, which lower a real edge and so take back much of that error, or reverse it. In our two tests, that gap lay 0.3 and 0.4 eV above the measured edge of absorption.", "Coordinates of k are in the reciprocal axes of the conventional cell.", "The remaining notes are on the crystal's structure and ground state.", "In a crystal of molecules, the gap in r²SCAN+rVV10 was typically 35 to 45% narrower than by G₀W₀ in our tests."], "caution": "Some of these results are doubtful; see the notes after them.", "values": {"refractive_index_at_long_wavelengths": 1.6, "electronic_permittivity": 2.57, "refractive_index_at_589_nm": 1.62, "refractive_index_at_589_nm_by_polarisation": {"at 33° from a": 1.58, "at 28° from c": 1.63, "along b": 1.65}, "birefringence_at_long_wavelengths": 0.065, "birefringence_at_589_nm": 0.07, "abbe_number": 64, "onset_of_direct_absorption_at_1_per_μm_eV": 5.42, "onset_above_band_gap_eV": 0.17, "onset_of_direct_absorption_at_10_per_μm_eV": 6.05, "direct_absorption_at_589_nm_per_μm": 0, "efficiency_of_an_ideal_solar_cell_0.5_μm_thick_by_direct_absorption_percent": 0.0}, "structure": {"cell": {"a": 5.972, "b": 6.636, "c": 10.022, "beta": 94.59}, "sites": [["C", "2a", 0.0291, 0, 0.1881], ["C", "2a", 0.0795, 0.1059, 0.6871], ["C", "2a", 0.1388, 0.9079, 0.0675], ["C", "2a", 0.1595, 0.6895, 0.3207], ["C", "2a", 0.1811, 0.9221, 0.3084], ["C", "2a", 0.281, 0.622, 0.2002], ["C", "2a", 0.2877, 0.6097, 0.4485], ["C", "2a", 0.3585, 0.808, 0.1312], ["C", "2a", 0.4135, 0.9463, 0.2542], ["H", "2a", 0.039, 0.164, 0.1858], ["H", "2a", 0.0308, 0.8001, 0.0111], ["H", "2a", 0.0751, 0.9418, 0.6787], ["H", "2a", 0.1467, 0.4579, 0.8097], ["H", "2a", 0.1769, 0.1445, 0.7803], ["H", "2a", 0.1674, 0.165, 0.6038], ["H", "2a", 0.1579, 0.9991, 0.4025], ["H", "2a", 0.1908, 0.0225, -0.0018], ["H", "2a", 0.1998, 0.6526, 0.5358], ["H", "2a", 0.2965, 0.4453, 0.4444], ["H", "2a", 0.459, 0.6674, 0.4629], ["H", "2a", 0.4476, 0.1006, 0.2241], ["H", "2a", 0.4535, 0.3699, 0.0169], ["H", "2a", 0.4473, 0.3899, 0.6794], ["O", "2a", 0.3116, 0.4486, 0.1671], ["O", "2a", 0.4789, 0.2598, 0.955]], "relaxed_in": "r²SCAN+rVV10", "starting_structure": "a measured one from the Crystallography Open Database"}, "ground_state": {"method": "r²SCAN+rVV10", "program": "dft", "energy_above_hull_meV_per_atom": 128, "magnetic_order": "none"}, "notes_on_the_results": {"notes": ["Every transition is moved up by 1.29 eV, which makes the least direct gap 5.39 eV, as in HSE06. The band gap in HSE06 is 5.25 eV, and without phonons nothing is absorbed between the two.", "The transition across r²SCAN+rVV10's least direct gap, at a point near k = (0.48, 0.23, 0), is forbidden or nearly so: its Kane energy 2|p|²/m is under 0.01 eV. No transition at that point up to 3.0 eV higher has a mean Kane energy of 1 eV.", "Some polarisation reaches 1 per μm at 5.41 eV, but from 5.62 to 6.00 eV none does, and only at 6.05 eV do they all. The first polarisation lies along b and the last at 17° from a, 90° apart. In between, the strongest absorption falls back to 0.08 per μm, at 5.96 eV.", "Up to 12 eV, the mean ε₂, smoothed by 0.1 eV, has peaks of 0.60 at 6.1 eV, 0.62 at 7.6 eV, 1.2 at 8.9 eV and 1.8 at 9.8 eV.", "A weaker band lies below the main absorption, and the onset at 1 per μm may be either's."]}, "run_times": {"this_property": ["HSE06 single point with band energies (50 atoms, 18 k-points, bands at 8 k-points): 30 s on 16 vCPUs (AMD EPYC).", "r²SCAN+rVV10 single point with independent-particle optics (50 atoms, 48 k-points, 24-point k-mesh for the optics, 169 bands, k·p interpolation between the k-points): 27 s on 16 vCPUs (AMD EPYC).", "r²SCAN+rVV10 single point with independent-particle optics (50 atoms, 48 k-points, 1 k-point for the optics, 71 empty bands): 29 s on 16 vCPUs (AMD EPYC).", "Together these used 23 vCPU-minutes."]}}